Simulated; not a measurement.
{"material": "amorphous AlPrO₃ on GaN", "family": "amorphous insulators on GaN and silicon carbide", "design": {"channel": "GaN", "host": "Al", "guest": "Pr", "share": 0.5, "nitrogen": 0}, "what": "one periodic stack of amorphous AlPrO₃ and GaN(0001), with two interfaces", "formula": "Al22Ga120Pr22H18N120O75", "method": "Quenched from the melt with the learned potential PET-MAD, and partly relaxed in r²SCAN (our DFT code) with the channel's inner planes held. The barriers use this stack's line-up, HSE06 edges for the channel, and dielectric-dependent PBE0 edges for the vibrating glass. The channel is two mirrored halves, whose backs are capped with hydrogen and face each other across a gap.", "check_against_measurements": {"summary": "Barriers for holes were compared with 18 photoemission values from three groups, mostly of simple oxides on GaN. A change of insulator within one group's values was 0.63 eV off, against 1.03 eV for predicting no change, but among the metal oxides alone it was hardly better than predicting no change. Barriers for electrons failed the same check (1.6 eV off, no better than no change), and oxynitrides, the interface's own dipole and the other properties are unchecked.", "properties": {"barrier for holes": {"bar": "missed, with an error in a change of 0.63 eV, where 0.5 was allowed and predicting no change gives 1.03", "least_change_taken_as_resolved": "0.65 eV"}}, "failed": {"barrier for electrons": "an error in a change of 1.63 eV, against a bar of 0.50 and 1.60 for predicting no change"}}, "known_limit": "Against 12 measured cases on GaN and SiC, ten of this method's conduction edges were within about 0.8 eV, as often high as low. MgO's was about 3 eV too low, and that of an oxide of Al and Ti 1.5 eV too high. So a change in the barrier for electrons between insulators was no better than predicting none. Where our DFT code holds a lanthanide's 4f shell in the core, it uses pslibrary's PAW files with an added f projector. That projector was set by agreement with VASP, so a repeat in VASP isn't wholly independent.", "caveats": ["The learned potential treated Pr as La. DFT has Pr with its 4f shell in the core, so the edges leave out any 4f levels.", "By our own rule, a cell is partly crystallised if its cations' strongest Bragg peak is over half a perfect crystal's. Glassy ones have 0.15 to 0.4 of it, and some lie between.", "The hybrid's gaps of these glasses can miss those of real films by about 2 eV either way. Silica's is 9.9 eV against a measured 8.9 (Afanas'ev and Stesmans, 2000), and MgO's barriers on GaN are 2.3 eV for holes and 0.1 for electrons, against a measured 1.2 and 2.8 (Supardan and colleagues, 2019)."], "against_photoemission": "This very pair wasn't compared. In the check's Al₂O₃ on GaN, the insulator's conduction edge over the channel's valence edge is 0.13 eV above the median of 3 series of measurements (whose values span 0.8 eV), and the barrier for holes is within 0.1 eV of the median of 2 series of measurements (whose values span 0.8 eV). In the check's Al₀.₆₄Ti₀.₃₆O₁.₆₈ on GaN, the insulator's conduction edge over the channel's valence edge is 1.55 eV above one group's measured value, and the barrier for holes is 0.66 eV above one group's measured value. This design may miss by another amount.", "quench_ps": 13.8, "partly_crystallised": false, "strongest_bragg_peak_of_the_cations": 0.207, "barriers_ev": {"electrons": 1.515, "holes": 1.301}, "r2scan_gap_at_one_k_point_ev": 2.33, "largest_force_left_ev_angstrom": 0.221, "structure_from_learned_potential": {"lattice_angstrom": [[9.567, 5.524, 0.0], [-9.567, 5.524, 0.0], [0.0, 0.0, 46.963]], "sites_fractional": [["Ga", 0.006, 0.5105, 0.5964], ["Ga", 0.172, 0.8406, 0.5953], ["Ga", 0.0003, 0.0048, 0.5997], ["Ga", 0.1694, 0.336, 0.5966], ["Ga", 0.3358, 0.6699, 0.5947], ["Ga", 0.3345, 0.174, 0.5955], ["Ga", 0.5033, 0.5043, 0.5984], ["Ga", 0.6682, 0.8401, 0.5967], ["Ga", 0.5056, 0.0044, 0.5951], ["Ga", 0.6617, 0.3344, 0.6005], ["Ga", 0.8366, 0.6657, 0.5975], ["Ga", 0.8351, 0.1732, 0.5974], ["N", 0.1717, 0.6738, 0.5821], ["N", 0.3391, 0.0071, 0.5828], ["N", 0.1647, 0.1677, 0.5836], ["N", 0.3365, 0.5031, 0.5832], ["N", 0.5012, 0.8363, 0.5828], ["N", 0.5026, 0.34, 0.5837], ["N", 0.6699, 0.6718, 0.5848], ["N", 0.8359, 0.006, 0.5837], ["N", 0.669, 0.1736, 0.5838], ["N", 0.832, 0.4974, 0.5841], ["N", 0.0024, 0.838, 0.5847], ["N", 0.0031, 0.3398, 0.5846], ["Ga", 0.1671, 0.6673, 0.5411], ["Ga", 0.3342, 0.0009, 0.5415], ["Ga", 0.1657, 0.1661, 0.5421], ["Ga", 0.3341, 0.4999, 0.5418], ["Ga", 0.5004, 0.8337, 0.5413], ["Ga", 0.5013, 0.3347, 0.5423], ["Ga", 0.6668, 0.667, 0.5427], ["Ga", 0.8342, 0.0009, 0.5423], ["Ga", 0.6675, 0.1687, 0.5422], ["Ga", 0.8324, 0.4989, 0.5426], ["Ga", 0.9998, 0.8342, 0.5426], ["Ga", 0.0002, 0.3341, 0.5424], ["N", 0.0, 0.5, 0.5285], ["N", 0.1667, 0.8333, 0.5285], ["N", 0.0, 0.0, 0.5285], ["N", 0.1667, 0.3333, 0.5285], ["N", 0.3333, 0.6667, 0.5285], ["N", 0.3333, 0.1667, 0.5285], ["N", 0.5, 0.5, 0.5285], ["N", 0.6667, 0.8333, 0.5285], ["N", 0.5, 0.0, 0.5285], ["N", 0.6667, 0.3333, 0.5285], ["N", 0.8333, 0.6667, 0.5285], ["N", 0.8333, 0.1667, 0.5285], ["Ga", 0.0, 0.5, 0.4868], ["Ga", 0.1667, 0.8333, 0.4868], ["Ga", 0.0, 0.0, 0.4868], ["Ga", 0.1667, 0.3333, 0.4868], ["Ga", 0.3333, 0.6667, 0.4868], ["Ga", 0.3333, 0.1667, 0.4868], ["Ga", 0.5, 0.5, 0.4868], ["Ga", 0.6667, 0.8333, 0.4868], ["Ga", 0.5, 0.0, 0.4868], ["Ga", 0.6667, 0.3333, 0.4868], ["Ga", 0.8333, 0.6667, 0.4868], ["Ga", 0.8333, 0.1667, 0.4868], ["N", 0.1667, 0.6667, 0.4732], ["N", 0.3333, 1.0, 0.4732], ["N", 0.1667, 0.1667, 0.4732], ["N", 0.3333, 0.5, 0.4732], ["N", 0.5, 0.8333, 0.4732], ["N", 0.5, 0.3333, 0.4732], ["N", 0.6667, 0.6667, 0.4732], ["N", 0.8333, 1.0, 0.4732], ["N", 0.6667, 0.1667, 0.4732], ["N", 0.8333, 0.5, 0.4732], ["N", 0.0, 0.8333, 0.4732], ["N", 1.0, 0.3333, 0.4732], ["Ga", 0.1667, 0.6667, 0.4315], ["Ga", 0.3333, 1.0, 0.4315], ["Ga", 0.1667, 0.1667, 0.4315], ["Ga", 0.3333, 0.5, 0.4315], ["Ga", 0.5, 0.8333, 0.4315], ["Ga", 0.5, 0.3333, 0.4315], ["Ga", 0.6667, 0.6667, 0.4315], ["Ga", 0.8333, 1.0, 0.4315], ["Ga", 0.6667, 0.1667, 0.4315], ["Ga", 0.8333, 0.5, 0.4315], ["Ga", 0.0, 0.8333, 0.4315], ["Ga", 1.0, 0.3333, 0.4315], ["N", 0.0, 0.5, 0.4179], ["N", 0.1667, 0.8333, 0.4179], ["N", 0.0, 0.0, 0.4179], ["N", 0.1667, 0.3333, 0.4179], ["N", 0.3333, 0.6667, 0.4179], ["N", 0.3333, 0.1667, 0.4179], ["N", 0.5, 0.5, 0.4179], ["N", 0.6667, 0.8333, 0.4179], ["N", 0.5, 0.0, 0.4179], ["N", 0.6667, 0.3333, 0.4179], ["N", 0.8333, 0.6667, 0.4179], ["N", 0.8333, 0.1667, 0.4179], ["Ga", 0.0, 0.5, 0.3762], ["Ga", 0.1667, 0.8333, 0.3762], ["Ga", 0.0, 0.0, 0.3762], ["Ga", 0.1667, 0.3333, 0.3762], ["Ga", 0.3333, 0.6667, 0.3762], ["Ga", 0.3333, 0.1667, 0.3762], ["Ga", 0.5, 0.5, 0.3762], ["Ga", 0.6667, 0.8333, 0.3762], ["Ga", 0.5, 0.0, 0.3762], ["Ga", 0.6667, 0.3333, 0.3762], ["Ga", 0.8333, 0.6667, 0.3762], ["Ga", 0.8333, 0.1667, 0.3762], ["N", 0.1667, 0.6667, 0.3626], ["N", 0.3333, 1.0, 0.3626], ["N", 0.1667, 0.1667, 0.3626], ["N", 0.3333, 0.5, 0.3626], ["N", 0.5, 0.8333, 0.3626], ["N", 0.5, 0.3333, 0.3626], ["N", 0.6667, 0.6667, 0.3626], ["N", 0.8333, 1.0, 0.3626], ["N", 0.6667, 0.1667, 0.3626], ["N", 0.8333, 0.5, 0.3626], ["N", 0.0, 0.8333, 0.3626], ["N", 1.0, 0.3333, 0.3626], ["H", 0.3333, 1.0, 0.3409], ["H", 0.1667, 0.1667, 0.3409], ["H", 0.3333, 0.5, 0.3409], ["H", 0.5, 0.8333, 0.3409], ["H", 0.6667, 0.6667, 0.3409], ["H", 0.6667, 0.1667, 0.3409], ["H", 0.8333, 0.5, 0.3409], ["H", 0.0, 0.8333, 0.3409], ["H", 1.0, 0.3333, 0.3409], ["Ga", 0.9962, 0.4941, 0.0018], ["Ga", 0.1671, 0.8272, 0.0013], ["Ga", 0.997, 0.998, 0.9984], ["Ga", 0.1698, 0.3329, 0.9993], ["Ga", 0.3333, 0.6649, 0.0004], ["Ga", 0.3363, 0.165, 0.9987], ["Ga", 0.5031, 0.5004, 0.0087], ["Ga", 0.6605, 0.828, 0.9984], ["Ga", 0.5017, 0.9967, 0.0015], ["Ga", 0.6722, 0.3341, 0.0016], ["Ga", 0.8347, 0.6664, 0.9997], ["Ga", 0.8392, 0.163, 0.9971], ["N", 0.1658, 0.6612, 0.0148], ["N", 0.3335, 0.999, 0.0134], ["N", 0.1689, 0.1636, 0.0124], ["N", 0.3348, 0.4991, 0.014], ["N", 0.4977, 0.8296, 0.0142], ["N", 0.5004, 0.3305, 0.0139], ["N", 0.6688, 0.6675, 0.0145], ["N", 0.8293, 0.9926, 0.0129], ["N", 0.6722, 0.1655, 0.0132], ["N", 0.833, 0.5007, 0.0147], ["N", 0.0017, 0.8336, 0.0129], ["N", 0.0025, 0.3302, 0.0136], ["Ga", 0.1664, 0.666, 0.0558], ["Ga", 0.3332, 0.9998, 0.0553], ["Ga", 0.1666, 0.1656, 0.0545], ["Ga", 0.3311, 0.4998, 0.0563], ["Ga", 0.5001, 0.8328, 0.0555], ["Ga", 0.4997, 0.3307, 0.0564], ["Ga", 0.6695, 0.6696, 0.0563], ["Ga", 0.8331, 0.9995, 0.0545], ["Ga", 0.6686, 0.1662, 0.055], ["Ga", 0.8337, 0.5007, 0.0558], ["Ga", 0.0005, 0.8342, 0.0548], ["Ga", 0.9997, 0.3321, 0.055], ["N", 0.0, 0.5, 0.0689], ["N", 0.1667, 0.8333, 0.0689], ["N", 0.0, 0.0, 0.0689], ["N", 0.1667, 0.3333, 0.0689], ["N", 0.3333, 0.6667, 0.0689], ["N", 0.3333, 0.1667, 0.0689], ["N", 0.5, 0.5, 0.0689], ["N", 0.6667, 0.8333, 0.0689], ["N", 0.5, 0.0, 0.0689], ["N", 0.6667, 0.3333, 0.0689], ["N", 0.8333, 0.6667, 0.0689], ["N", 0.8333, 0.1667, 0.0689], ["Ga", 0.0, 0.5, 0.1106], ["Ga", 0.1667, 0.8333, 0.1106], ["Ga", 0.0, 0.0, 0.1106], ["Ga", 0.1667, 0.3333, 0.1106], ["Ga", 0.3333, 0.6667, 0.1106], ["Ga", 0.3333, 0.1667, 0.1106], ["Ga", 0.5, 0.5, 0.1106], ["Ga", 0.6667, 0.8333, 0.1106], ["Ga", 0.5, 0.0, 0.1106], ["Ga", 0.6667, 0.3333, 0.1106], ["Ga", 0.8333, 0.6667, 0.1106], ["Ga", 0.8333, 0.1667, 0.1106], ["N", 0.1667, 0.6667, 0.1242], ["N", 0.3333, 1.0, 0.1242], ["N", 0.1667, 0.1667, 0.1242], ["N", 0.3333, 0.5, 0.1242], ["N", 0.5, 0.8333, 0.1242], ["N", 0.5, 0.3333, 0.1242], ["N", 0.6667, 0.6667, 0.1242], ["N", 0.8333, 1.0, 0.1242], ["N", 0.6667, 0.1667, 0.1242], ["N", 0.8333, 0.5, 0.1242], ["N", 0.0, 0.8333, 0.1242], ["N", 1.0, 0.3333, 0.1242], ["Ga", 0.1667, 0.6667, 0.1659], ["Ga", 0.3333, 1.0, 0.1659], ["Ga", 0.1667, 0.1667, 0.1659], ["Ga", 0.3333, 0.5, 0.1659], ["Ga", 0.5, 0.8333, 0.1659], ["Ga", 0.5, 0.3333, 0.1659], ["Ga", 0.6667, 0.6667, 0.1659], ["Ga", 0.8333, 1.0, 0.1659], ["Ga", 0.6667, 0.1667, 0.1659], ["Ga", 0.8333, 0.5, 0.1659], ["Ga", 0.0, 0.8333, 0.1659], ["Ga", 1.0, 0.3333, 0.1659], ["N", 0.0, 0.5, 0.1795], ["N", 0.1667, 0.8333, 0.1795], ["N", 0.0, 0.0, 0.1795], ["N", 0.1667, 0.3333, 0.1795], ["N", 0.3333, 0.6667, 0.1795], ["N", 0.3333, 0.1667, 0.1795], ["N", 0.5, 0.5, 0.1795], ["N", 0.6667, 0.8333, 0.1795], ["N", 0.5, 0.0, 0.1795], ["N", 0.6667, 0.3333, 0.1795], ["N", 0.8333, 0.6667, 0.1795], ["N", 0.8333, 0.1667, 0.1795], ["Ga", 0.0, 0.5, 0.2212], ["Ga", 0.1667, 0.8333, 0.2212], ["Ga", 0.0, 0.0, 0.2212], ["Ga", 0.1667, 0.3333, 0.2212], ["Ga", 0.3333, 0.6667, 0.2212], ["Ga", 0.3333, 0.1667, 0.2212], ["Ga", 0.5, 0.5, 0.2212], ["Ga", 0.6667, 0.8333, 0.2212], ["Ga", 0.5, 0.0, 0.2212], ["Ga", 0.6667, 0.3333, 0.2212], ["Ga", 0.8333, 0.6667, 0.2212], ["Ga", 0.8333, 0.1667, 0.2212], ["N", 0.1667, 0.6667, 0.2348], ["N", 0.3333, 1.0, 0.2348], ["N", 0.1667, 0.1667, 0.2348], ["N", 0.3333, 0.5, 0.2348], ["N", 0.5, 0.8333, 0.2348], ["N", 0.5, 0.3333, 0.2348], ["N", 0.6667, 0.6667, 0.2348], ["N", 0.8333, 1.0, 0.2348], ["N", 0.6667, 0.1667, 0.2348], ["N", 0.8333, 0.5, 0.2348], ["N", 0.0, 0.8333, 0.2348], ["N", 1.0, 0.3333, 0.2348], ["H", 0.3333, 1.0, 0.2566], ["H", 0.1667, 0.1667, 0.2566], ["H", 0.3333, 0.5, 0.2566], ["H", 0.5, 0.8333, 0.2566], ["H", 0.6667, 0.6667, 0.2566], ["H", 0.6667, 0.1667, 0.2566], ["H", 0.8333, 0.5, 0.2566], ["H", 0.0, 0.8333, 0.2566], ["H", 1.0, 0.3333, 0.2566], ["O", 0.5639, 0.913, 0.8187], ["Al", 0.3644, 0.0238, 0.6457], ["O", 0.6451, 0.3363, 0.6398], ["Al", 0.4463, 0.8703, 0.8466], ["O", 0.8777, 0.4285, 0.7218], ["O", 0.7162, 0.3713, 0.7826], ["O", 0.6435, 0.752, 0.7106], ["O", 0.3108, 0.92, 0.7768], ["O", 0.3345, 0.4928, 0.6852], ["O", 0.7115, 0.4013, 0.843], ["O", 0.7304, 0.0208, 0.6857], ["O", 0.624, 0.5303, 0.9104], ["O", 0.4006, 0.2072, 0.8026], ["O", 0.4046, 0.7185, 0.8662], ["Al", 0.907, 0.9227, 0.8447], ["O", 0.3792, 0.175, 0.9581], ["O", 0.3116, 0.9266, 0.9006], ["Pr", 0.0101, 0.2022, 0.6689], ["O", 0.6601, 0.8645, 0.6356], ["Al", 0.945, 0.182, 0.8171], ["O", 0.2774, 0.5281, 0.8158], ["O", 0.0314, 0.7439, 0.7811], ["O", 0.3881, 0.2119, 0.887], ["O", 0.9996, 0.0065, 0.9585], ["O", 0.271, 0.3745, 0.7644], ["Pr", 0.5121, 0.397, 0.7699], ["Al", 0.4543, 0.9344, 0.7585], ["O", 0.0307, 0.4196, 0.6782], ["O", 0.0837, 0.9536, 0.8442], ["Pr", 0.5827, 0.1725, 0.8151], ["O", 0.5917, 0.0923, 0.7698], ["O", 0.0274, 0.2828, 0.7266], ["Al", 0.7603, 0.9377, 0.7152], ["Pr", 0.8095, 0.2378, 0.7541], ["O", 0.9763, 0.7804, 0.9078], ["O", 0.1281, 0.2299, 0.8206], ["Pr", 0.1723, 0.1992, 0.8681], ["O", 0.798, 0.7413, 0.8448], ["O", 0.5856, 0.5613, 0.806], ["Al", 0.0419, 0.4411, 0.7147], ["O", 0.9837, 0.0084, 0.6388], ["O", 0.4787, 0.5029, 0.6377], ["O", 0.6191, 0.792, 0.9605], ["O", 0.4422, 0.7673, 0.7655], ["Pr", 0.9741, 0.6715, 0.734], ["O", 0.5149, 0.0122, 0.6364], ["Pr", 0.5987, 0.5246, 0.8589], ["Al", 0.1602, 0.2542, 0.7386], ["Al", 0.184, 0.3716, 0.7964], ["O", 0.3389, 0.1587, 0.6341], ["O", 0.034, 0.5689, 0.6341], ["Al", 0.2952, 0.909, 0.7014], ["O", 0.3088, 0.6516, 0.9613], ["O", 0.1444, 0.8968, 0.7168], ["O", 0.5343, 0.443, 0.7183], ["O", 0.1713, 0.8015, 0.9621], ["O", 0.9216, 0.0433, 0.8709], ["O", 0.8482, 0.2412, 0.8382], ["Al", 0.6698, 0.0169, 0.6505], ["O", 0.8709, 0.9982, 0.8137], ["Pr", 0.8404, 0.4673, 0.6647], ["O", 0.9899, 0.5079, 0.9628], ["Pr", 0.3876, 0.3668, 0.9252], ["Pr", 0.8166, 0.5102, 0.9294], ["O", 0.5274, 0.0446, 0.8621], ["Pr", 0.6543, 0.8222, 0.7889], ["Pr", 0.3819, 0.674, 0.7163], ["O", 0.7556, 0.9893, 0.7496], ["O", 0.1876, 0.3471, 0.6359], ["O", 0.8188, 0.1697, 0.6369], ["O", 0.9946, 0.5755, 0.8325], ["O", 0.811, 0.6343, 0.6959], ["Pr", 0.8079, 0.8043, 0.6612], ["Al", 0.0944, 0.0215, 0.7181], ["O", 0.1949, 0.3308, 0.9608], ["Pr", 0.165, 0.9671, 0.9322], ["Al", 0.4474, 0.0924, 0.8888], ["Al", 0.8786, 0.4132, 0.8485], ["O", 0.2792, 0.8343, 0.8343], ["O", 0.2241, 0.8571, 0.6342], ["Al", 0.677, 0.6136, 0.7194], ["O", 0.3185, 0.653, 0.6352], ["O", 0.7494, 0.6385, 0.754], ["Al", 0.1503, 0.6386, 0.9503], ["O", 0.9279, 0.9631, 0.7038], ["O", 0.1279, 0.4455, 0.8652], ["Pr", 0.4597, 0.8293, 0.9267], ["O", 0.139, 0.6114, 0.9135], ["O", 0.0001, 0.3065, 0.7883], ["O", 0.584, 0.1609, 0.9142], ["O", 0.1611, 0.1733, 0.9178], ["Pr", 0.1033, 0.76, 0.8683], ["O", 0.8171, 0.6673, 0.9613], ["O", 0.2027, 0.1973, 0.7051], ["Pr", 0.2121, 0.6897, 0.7932], ["Al", 0.5376, 0.1669, 0.9493], ["Pr", 0.1806, 0.0105, 0.795], ["Al", 0.3, 0.5448, 0.8542], ["Pr", 0.7904, 0.8201, 0.929], ["O", 0.1527, 0.5839, 0.737], ["Al", 0.1933, 0.6947, 0.6489], ["O", 0.4247, 0.9096, 0.7221], ["O", 0.2346, 0.7437, 0.6845], ["O", 0.3676, 0.4469, 0.8724], ["Pr", 0.781, 0.1317, 0.8888], ["Pr", 0.8217, 0.5973, 0.8038], ["O", 0.5046, 0.0053, 0.9624], ["Al", 0.3277, 0.5081, 0.6485], ["O", 0.6642, 0.3301, 0.9623], ["O", 0.8356, 0.6524, 0.6362], ["O", 0.89, 0.4231, 0.8865], ["O", 0.8797, 0.1621, 0.9599], ["Al", 0.0552, 0.4443, 0.8975], ["O", 0.1078, 0.086, 0.7534], ["O", 0.0044, 0.2825, 0.9126], ["Al", 0.0405, 0.1999, 0.9426], ["O", 0.665, 0.9107, 0.9059], ["O", 0.3723, 0.0619, 0.6817], ["Pr", 0.4232, 0.3164, 0.675]]}, "structure_after_r2scan": {"lattice_angstrom": [[9.567, 5.524, 0.0], [-9.567, 5.524, 0.0], [0.0, 0.0, 46.963]], "sites_fractional": [["Ga", 0.004, 0.5106, 0.5969], ["Ga", 0.1704, 0.8409, 0.5955], ["Ga", 0.9977, 0.0036, 0.6003], ["Ga", 0.1662, 0.3343, 0.5973], ["Ga", 0.3337, 0.669, 0.5948], ["Ga", 0.3337, 0.1743, 0.5959], ["Ga", 0.5004, 0.5023, 0.5992], ["Ga", 0.6658, 0.8387, 0.5966], ["Ga", 0.5029, 0.0041, 0.5953], ["Ga", 0.6618, 0.334, 0.6004], ["Ga", 0.8348, 0.6659, 0.5978], ["Ga", 0.8331, 0.1715, 0.5973], ["N", 0.1701, 0.6739, 0.5823], ["N", 0.3375, 0.0072, 0.5827], ["N", 0.1631, 0.1671, 0.584], ["N", 0.3338, 0.5016, 0.5835], ["N", 0.4989, 0.8359, 0.5829], ["N", 0.5018, 0.3398, 0.5838], ["N", 0.6668, 0.6701, 0.585], ["N", 0.8341, 0.0046, 0.5836], ["N", 0.6672, 0.1721, 0.5836], ["N", 0.8313, 0.4983, 0.5841], ["N", 0.001, 0.8378, 0.5848], ["N", 0.0012, 0.3396, 0.5848], ["Ga", 0.1668, 0.6674, 0.5414], ["Ga", 0.3341, 0.0011, 0.5416], ["Ga", 0.1653, 0.166, 0.5425], ["Ga", 0.3338, 0.4995, 0.5422], ["Ga", 0.5002, 0.8338, 0.5415], ["Ga", 0.5013, 0.3349, 0.5426], ["Ga", 0.6663, 0.6666, 0.5429], ["Ga", 0.8342, 0.0008, 0.5425], ["Ga", 0.6673, 0.1685, 0.5423], ["Ga", 0.8323, 0.499, 0.5427], ["Ga", 0.9996, 0.8343, 0.5428], ["Ga", 0.0002, 0.3342, 0.5427], ["N", 0.0, 0.5, 0.5285], ["N", 0.1667, 0.8333, 0.5285], ["N", 0.0, 0.0, 0.5285], ["N", 0.1667, 0.3333, 0.5285], ["N", 0.3333, 0.6667, 0.5285], ["N", 0.3333, 0.1667, 0.5285], ["N", 0.5, 0.5, 0.5285], ["N", 0.6667, 0.8333, 0.5285], ["N", 0.5, 0.0, 0.5285], ["N", 0.6667, 0.3333, 0.5285], ["N", 0.8333, 0.6667, 0.5285], ["N", 0.8333, 0.1667, 0.5285], ["Ga", 0.0, 0.5, 0.4868], ["Ga", 0.1667, 0.8333, 0.4868], ["Ga", 0.0, 0.0, 0.4868], ["Ga", 0.1667, 0.3333, 0.4868], ["Ga", 0.3333, 0.6667, 0.4868], ["Ga", 0.3333, 0.1667, 0.4868], ["Ga", 0.5, 0.5, 0.4868], ["Ga", 0.6667, 0.8333, 0.4868], ["Ga", 0.5, 0.0, 0.4868], ["Ga", 0.6667, 0.3333, 0.4868], ["Ga", 0.8333, 0.6667, 0.4868], ["Ga", 0.8333, 0.1667, 0.4868], ["N", 0.1667, 0.6667, 0.4732], ["N", 0.3333, 1.0, 0.4732], ["N", 0.1667, 0.1667, 0.4732], ["N", 0.3333, 0.5, 0.4732], ["N", 0.5, 0.8333, 0.4732], ["N", 0.5, 0.3333, 0.4732], ["N", 0.6667, 0.6667, 0.4732], ["N", 0.8333, 1.0, 0.4732], ["N", 0.6667, 0.1667, 0.4732], ["N", 0.8333, 0.5, 0.4732], ["N", 0.0, 0.8333, 0.4732], ["N", 1.0, 0.3333, 0.4732], ["Ga", 0.1667, 0.6667, 0.4315], ["Ga", 0.3333, 1.0, 0.4315], ["Ga", 0.1667, 0.1667, 0.4315], ["Ga", 0.3333, 0.5, 0.4315], ["Ga", 0.5, 0.8333, 0.4315], ["Ga", 0.5, 0.3333, 0.4315], ["Ga", 0.6667, 0.6667, 0.4315], ["Ga", 0.8333, 1.0, 0.4315], ["Ga", 0.6667, 0.1667, 0.4315], ["Ga", 0.8333, 0.5, 0.4315], ["Ga", 0.0, 0.8333, 0.4315], ["Ga", 1.0, 0.3333, 0.4315], ["N", 0.0, 0.5, 0.4179], ["N", 0.1667, 0.8333, 0.4179], ["N", 0.0, 0.0, 0.4179], ["N", 0.1667, 0.3333, 0.4179], ["N", 0.3333, 0.6667, 0.4179], ["N", 0.3333, 0.1667, 0.4179], ["N", 0.5, 0.5, 0.4179], ["N", 0.6667, 0.8333, 0.4179], ["N", 0.5, 0.0, 0.4179], ["N", 0.6667, 0.3333, 0.4179], ["N", 0.8333, 0.6667, 0.4179], ["N", 0.8333, 0.1667, 0.4179], ["Ga", 0.0, 0.5, 0.3762], ["Ga", 0.1667, 0.8333, 0.3762], ["Ga", 0.0, 0.0, 0.3762], ["Ga", 0.1667, 0.3333, 0.3762], ["Ga", 0.3333, 0.6667, 0.3762], ["Ga", 0.3333, 0.1667, 0.3762], ["Ga", 0.5, 0.5, 0.3762], ["Ga", 0.6667, 0.8333, 0.3762], ["Ga", 0.5, 0.0, 0.3762], ["Ga", 0.6667, 0.3333, 0.3762], ["Ga", 0.8333, 0.6667, 0.3762], ["Ga", 0.8333, 0.1667, 0.3762], ["N", 0.1667, 0.6667, 0.3626], ["N", 0.3333, 1.0, 0.3626], ["N", 0.1667, 0.1667, 0.3626], ["N", 0.3333, 0.5, 0.3626], ["N", 0.5, 0.8333, 0.3626], ["N", 0.5, 0.3333, 0.3626], ["N", 0.6667, 0.6667, 0.3626], ["N", 0.8333, 1.0, 0.3626], ["N", 0.6667, 0.1667, 0.3626], ["N", 0.8333, 0.5, 0.3626], ["N", 0.0, 0.8333, 0.3626], ["N", 1.0, 0.3333, 0.3626], ["H", 0.3333, 1.0, 0.3409], ["H", 0.1667, 0.1667, 0.3409], ["H", 0.3333, 0.5, 0.3409], ["H", 0.5, 0.8333, 0.3409], ["H", 0.6667, 0.6667, 0.3409], ["H", 0.6667, 0.1667, 0.3409], ["H", 0.8333, 0.5, 0.3409], ["H", 0.0, 0.8333, 0.3409], ["H", 1.0, 0.3333, 0.3409], ["Ga", 0.9957, 0.4949, 0.001], ["Ga", 0.164, 0.8272, 0.0006], ["Ga", 0.9947, 0.992, 0.9987], ["Ga", 0.1681, 0.3322, 0.9981], ["Ga", 0.3305, 0.6642, 0.9994], ["Ga", 0.3348, 0.1637, 0.9982], ["Ga", 0.5031, 0.5008, 0.0077], ["Ga", 0.658, 0.8255, 0.9992], ["Ga", 0.5018, 0.9958, 0.0006], ["Ga", 0.6714, 0.3315, 0.0022], ["Ga", 0.8323, 0.6627, 0.9995], ["Ga", 0.8389, 0.1602, 0.9979], ["N", 0.1649, 0.6616, 0.0145], ["N", 0.3333, 0.9985, 0.0129], ["N", 0.1674, 0.1633, 0.0117], ["N", 0.3336, 0.4985, 0.0133], ["N", 0.4948, 0.8283, 0.0141], ["N", 0.4991, 0.3298, 0.0136], ["N", 0.6684, 0.6662, 0.015], ["N", 0.8281, 0.9899, 0.0135], ["N", 0.6716, 0.1628, 0.0136], ["N", 0.8322, 0.4982, 0.0149], ["N", 0.9987, 0.8282, 0.0138], ["N", 0.0026, 0.3308, 0.0132], ["Ga", 0.1663, 0.6662, 0.0554], ["Ga", 0.3331, 0.9996, 0.0548], ["Ga", 0.1664, 0.1658, 0.0541], ["Ga", 0.3309, 0.4999, 0.0557], ["Ga", 0.4995, 0.8327, 0.0553], ["Ga", 0.4995, 0.3309, 0.0561], ["Ga", 0.6694, 0.6693, 0.0562], ["Ga", 0.8328, 0.9989, 0.0546], ["Ga", 0.6683, 0.1654, 0.055], ["Ga", 0.8339, 0.5008, 0.0557], ["Ga", 0.9998, 0.833, 0.0549], ["Ga", 0.9998, 0.3325, 0.0547], ["N", 0.0, 0.5, 0.0689], ["N", 0.1667, 0.8333, 0.0689], ["N", 0.0, 0.0, 0.0689], ["N", 0.1667, 0.3333, 0.0689], ["N", 0.3333, 0.6667, 0.0689], ["N", 0.3333, 0.1667, 0.0689], ["N", 0.5, 0.5, 0.0689], ["N", 0.6667, 0.8333, 0.0689], ["N", 0.5, 0.0, 0.0689], ["N", 0.6667, 0.3333, 0.0689], ["N", 0.8333, 0.6667, 0.0689], ["N", 0.8333, 0.1667, 0.0689], ["Ga", 0.0, 0.5, 0.1106], ["Ga", 0.1667, 0.8333, 0.1106], ["Ga", 0.0, 0.0, 0.1106], ["Ga", 0.1667, 0.3333, 0.1106], ["Ga", 0.3333, 0.6667, 0.1106], ["Ga", 0.3333, 0.1667, 0.1106], ["Ga", 0.5, 0.5, 0.1106], ["Ga", 0.6667, 0.8333, 0.1106], ["Ga", 0.5, 0.0, 0.1106], ["Ga", 0.6667, 0.3333, 0.1106], ["Ga", 0.8333, 0.6667, 0.1106], ["Ga", 0.8333, 0.1667, 0.1106], ["N", 0.1667, 0.6667, 0.1242], ["N", 0.3333, 1.0, 0.1242], ["N", 0.1667, 0.1667, 0.1242], ["N", 0.3333, 0.5, 0.1242], ["N", 0.5, 0.8333, 0.1242], ["N", 0.5, 0.3333, 0.1242], ["N", 0.6667, 0.6667, 0.1242], ["N", 0.8333, 1.0, 0.1242], ["N", 0.6667, 0.1667, 0.1242], ["N", 0.8333, 0.5, 0.1242], ["N", 0.0, 0.8333, 0.1242], ["N", 1.0, 0.3333, 0.1242], ["Ga", 0.1667, 0.6667, 0.1659], ["Ga", 0.3333, 1.0, 0.1659], ["Ga", 0.1667, 0.1667, 0.1659], ["Ga", 0.3333, 0.5, 0.1659], ["Ga", 0.5, 0.8333, 0.1659], ["Ga", 0.5, 0.3333, 0.1659], ["Ga", 0.6667, 0.6667, 0.1659], ["Ga", 0.8333, 1.0, 0.1659], ["Ga", 0.6667, 0.1667, 0.1659], ["Ga", 0.8333, 0.5, 0.1659], ["Ga", 0.0, 0.8333, 0.1659], ["Ga", 1.0, 0.3333, 0.1659], ["N", 0.0, 0.5, 0.1795], ["N", 0.1667, 0.8333, 0.1795], ["N", 0.0, 0.0, 0.1795], ["N", 0.1667, 0.3333, 0.1795], ["N", 0.3333, 0.6667, 0.1795], ["N", 0.3333, 0.1667, 0.1795], ["N", 0.5, 0.5, 0.1795], ["N", 0.6667, 0.8333, 0.1795], ["N", 0.5, 0.0, 0.1795], ["N", 0.6667, 0.3333, 0.1795], ["N", 0.8333, 0.6667, 0.1795], ["N", 0.8333, 0.1667, 0.1795], ["Ga", 0.0, 0.5, 0.2212], ["Ga", 0.1667, 0.8333, 0.2212], ["Ga", 0.0, 0.0, 0.2212], ["Ga", 0.1667, 0.3333, 0.2212], ["Ga", 0.3333, 0.6667, 0.2212], ["Ga", 0.3333, 0.1667, 0.2212], ["Ga", 0.5, 0.5, 0.2212], ["Ga", 0.6667, 0.8333, 0.2212], ["Ga", 0.5, 0.0, 0.2212], ["Ga", 0.6667, 0.3333, 0.2212], ["Ga", 0.8333, 0.6667, 0.2212], ["Ga", 0.8333, 0.1667, 0.2212], ["N", 0.1667, 0.6667, 0.2348], ["N", 0.3333, 1.0, 0.2348], ["N", 0.1667, 0.1667, 0.2348], ["N", 0.3333, 0.5, 0.2348], ["N", 0.5, 0.8333, 0.2348], ["N", 0.5, 0.3333, 0.2348], ["N", 0.6667, 0.6667, 0.2348], ["N", 0.8333, 1.0, 0.2348], ["N", 0.6667, 0.1667, 0.2348], ["N", 0.8333, 0.5, 0.2348], ["N", 0.0, 0.8333, 0.2348], ["N", 1.0, 0.3333, 0.2348], ["H", 0.3333, 1.0, 0.2566], ["H", 0.1667, 0.1667, 0.2566], ["H", 0.3333, 0.5, 0.2566], ["H", 0.5, 0.8333, 0.2566], ["H", 0.6667, 0.6667, 0.2566], ["H", 0.6667, 0.1667, 0.2566], ["H", 0.8333, 0.5, 0.2566], ["H", 0.0, 0.8333, 0.2566], ["H", 1.0, 0.3333, 0.2566], ["O", 0.5405, 0.8906, 0.8213], ["Al", 0.3626, 0.0265, 0.6465], ["O", 0.6495, 0.3343, 0.6393], ["Al", 0.4295, 0.8487, 0.8502], ["O", 0.8586, 0.4199, 0.7236], ["O", 0.688, 0.3574, 0.7831], ["O", 0.6282, 0.7457, 0.7111], ["O", 0.3094, 0.9239, 0.7842], ["O", 0.3233, 0.4888, 0.6857], ["O", 0.6842, 0.3916, 0.8423], ["O", 0.7208, 0.0151, 0.6852], ["O", 0.61, 0.512, 0.9104], ["O", 0.3798, 0.2041, 0.8025], ["O", 0.4072, 0.6997, 0.8694], ["Al", 0.9032, 0.9161, 0.8427], ["O", 0.3758, 0.1737, 0.9574], ["O", 0.3356, 0.9247, 0.9095], ["Pr", 0.9956, 0.1976, 0.6699], ["O", 0.6529, 0.8595, 0.6355], ["Al", 0.9245, 0.1562, 0.8221], ["O", 0.2555, 0.5126, 0.8176], ["O", 0.0223, 0.7433, 0.7808], ["O", 0.3446, 0.1673, 0.8923], ["O", 0.9927, 0.9641, 0.9604], ["O", 0.2501, 0.3657, 0.7653], ["Pr", 0.494, 0.3974, 0.7721], ["Al", 0.4355, 0.9256, 0.7616], ["O", 0.0114, 0.4138, 0.679], ["O", 0.0813, 0.9549, 0.8445], ["Pr", 0.5506, 0.1523, 0.8153], ["O", 0.5845, 0.0726, 0.7731], ["O", 0.0093, 0.2737, 0.727], ["Al", 0.7465, 0.9324, 0.7153], ["Pr", 0.7984, 0.2305, 0.7572], ["O", 0.9685, 0.785, 0.9075], ["O", 0.1144, 0.2106, 0.8194], ["Pr", 0.1687, 0.1927, 0.8663], ["O", 0.8219, 0.7335, 0.847], ["O", 0.5847, 0.5771, 0.8066], ["Al", 0.02, 0.4307, 0.7155], ["O", 0.9764, 0.0044, 0.6392], ["O", 0.4679, 0.4957, 0.6383], ["O", 0.609, 0.7806, 0.962], ["O", 0.4181, 0.7552, 0.7662], ["Pr", 0.9618, 0.6648, 0.7342], ["O", 0.5104, 0.011, 0.6364], ["Pr", 0.6023, 0.534, 0.8596], ["Al", 0.1435, 0.2471, 0.739], ["Al", 0.1597, 0.3566, 0.7976], ["O", 0.3398, 0.1619, 0.6344], ["O", 0.0306, 0.5716, 0.6344], ["Al", 0.2839, 0.9083, 0.7019], ["O", 0.2989, 0.6533, 0.9605], ["O", 0.1263, 0.8877, 0.7153], ["O", 0.518, 0.436, 0.7202], ["O", 0.162, 0.8057, 0.9616], ["O", 0.9142, 0.0662, 0.8604], ["O", 0.8194, 0.2288, 0.8389], ["Al", 0.6638, 0.0132, 0.6502], ["O", 0.86, 0.9734, 0.8105], ["Pr", 0.8351, 0.4736, 0.6651], ["O", 0.9867, 0.5096, 0.9622], ["Pr", 0.3739, 0.3523, 0.9239], ["Pr", 0.7985, 0.4846, 0.9296], ["O", 0.5112, 0.03, 0.8638], ["Pr", 0.6368, 0.8181, 0.7881], ["Pr", 0.3633, 0.6721, 0.7173], ["O", 0.7442, 0.9859, 0.7492], ["O", 0.177, 0.3428, 0.6368], ["O", 0.8141, 0.1626, 0.6365], ["O", 0.9725, 0.554, 0.828], ["O", 0.7966, 0.6297, 0.6962], ["Pr", 0.7993, 0.804, 0.6621], ["Al", 0.0798, 0.0151, 0.7173], ["O", 0.1913, 0.3402, 0.959], ["Pr", 0.162, 0.9697, 0.9295], ["Al", 0.4416, 0.0812, 0.8917], ["Al", 0.8491, 0.4014, 0.8458], ["O", 0.2546, 0.7964, 0.8408], ["O", 0.2225, 0.8596, 0.6344], ["Al", 0.6622, 0.6067, 0.7199], ["O", 0.3125, 0.65, 0.6351], ["O", 0.7386, 0.6325, 0.7541], ["Al", 0.1425, 0.646, 0.9487], ["O", 0.9142, 0.959, 0.7032], ["O", 0.1284, 0.4194, 0.8694], ["Pr", 0.4625, 0.8184, 0.9274], ["O", 0.1278, 0.6157, 0.9119], ["O", 0.9741, 0.285, 0.7917], ["O", 0.5924, 0.1863, 0.9129], ["O", 0.1198, 0.1693, 0.9162], ["Pr", 0.0503, 0.7322, 0.866], ["O", 0.7947, 0.6389, 0.9617], ["O", 0.1865, 0.1924, 0.7047], ["Pr", 0.1975, 0.6845, 0.7964], ["Al", 0.5331, 0.1622, 0.9485], ["Pr", 0.1595, 0.009, 0.7947], ["Al", 0.294, 0.5298, 0.8554], ["Pr", 0.7953, 0.8161, 0.9329], ["O", 0.1339, 0.5777, 0.7365], ["Al", 0.1912, 0.6968, 0.6489], ["O", 0.4025, 0.9082, 0.7254], ["O", 0.237, 0.7473, 0.6842], ["O", 0.3661, 0.4268, 0.8702], ["Pr", 0.7642, 0.1242, 0.8873], ["Pr", 0.8056, 0.5878, 0.8012], ["O", 0.5124, 0.0056, 0.9614], ["Al", 0.3182, 0.5044, 0.6491], ["O", 0.6626, 0.3176, 0.9633], ["O", 0.831, 0.6547, 0.6364], ["O", 0.8927, 0.4551, 0.882], ["O", 0.8844, 0.1468, 0.9617], ["Al", 0.0417, 0.4502, 0.8959], ["O", 0.0948, 0.0781, 0.7526], ["O", 0.9571, 0.2957, 0.9152], ["Al", 0.0319, 0.2286, 0.9401], ["O", 0.6782, 0.9099, 0.9061], ["O", 0.3638, 0.0621, 0.6825], ["Pr", 0.4044, 0.314, 0.677]]}, "definitions": "The barrier for holes is the channel's valence edge less the insulator's, and that for electrons is the insulator's conduction edge less the channel's. By our own rule, the glass's valence edge passes over one filled level for every 20 anions, which in oxides usually puts it 0.2 to 0.7 eV under the highest, and with nitrogen can put it further. Its conduction edge passes over up to as many empty levels that are spread over fewer than ten atoms.", "run_times": ["r²SCAN and HSE06 on the channel's crystal in our DFT code (4 atoms): 11 s on 16 vCPUs (Intel Xeon).", "melt, quench and vibrations of the glass with PET-MAD, 6 runs (105 atoms): 2,364 to 2,852 s each on 4 vCPUs (AMD EPYC).", "r²SCAN relaxation of the glass in our DFT code, 6 runs (105 atoms): 169 to 544 s each on 16 vCPUs (AMD EPYC, Intel Xeon).", "levels of the glass in our DFT code, once with HSE06 and twice with dielectric-dependent PBE0, 6 runs (105 atoms): 219 to 388 s each on 16 vCPUs (AMD EPYC, Intel Xeon).", "melt and quench of the insulator on the channel with PET-MAD, 10 runs (287 atoms): 697 to 2,554 s each on 16 vCPUs (AMD EPYC, Intel Xeon).", "r²SCAN relaxation of the stack in our DFT code, 10 runs (377 atoms): 409 to 869 s each on 16 vCPUs (AMD EPYC)."]}